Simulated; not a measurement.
{"formula": "La4As2Cl3", "space_group": "P-3m1", "property": "orbital make-up of the electronic states", "method": {"name": "r²SCAN+rVV10, with Löwdin's projections of the states", "program": "our DFT code", "known_error": "In our tests on 61 crystals, our DFT code and VASP agreed within 0.05 eV on a centre and 1 point on a share nine times in ten, but another choice of orbitals often changes a share by 10 to 60% of itself, and typically moves a centre by 0.1 eV, or by 0.3 for an early metal's d and 0.7 for a metal's p."}, "notes": ["Our DFT code projects the states on free atoms' orbitals, made orthogonal by Löwdin's method, and our own script averages over energy, so counts and shares are approximate.", "A shell's centre is the mean energy of the middle 80% of its filled states, over all its element's atoms, and its marks are the means around their 10% and 90% points. Its count includes its share of the bonds, so a formally empty shell has one too.", "Energies are from the Fermi level, and states are counted down to −12 eV, or −17 for La 5d, As 4s, As 4p and Cl 3p. A shell may have gaps between its marks, so its centre is a mean and needn't be a level. Weight in a distant band can pull a mark far out, and the centre too.", "Densities of states are of both spins, and are converged to about 5%, except beside narrow peaks and in dips. Those at the Fermi level are averaged over about 0.1 eV, so beside a steep edge they take in its tail.", "The rest of the states lies in shells that aren't named, such as most elements' outer s, or in no orbital, as between the atoms. Most metals' empty p shells aren't projected on, so their neighbours' counts and shares take in part of that weight.", "The d shell of La is wide enough to take in part of the neighbours' states, so its weight in the filled states and at the Fermi level can be too high.", "The f shell of La is empty in the free atom, so its count is mixed in from other states, and its weight in the filled states and at the Fermi level depends much on the projection."], "structure": {"cell": {"a": 4.291, "c": 16.136}, "sites": [["La", "2c", 0, 0, 0.3156], ["La", "2d", "1/3", "2/3", 0.108], ["As", "2d", "1/3", "2/3", 0.7878], ["Cl", "1a", 0, 0, 0], ["Cl", "2d", "1/3", "2/3", 0.416]], "relaxed_in": "r²SCAN+rVV10", "starting_structure": "a calculated one from the Alexandria database"}, "values": {"filled_shells": {"La 5d": {"electrons_per_atom": 2.0, "centre_eV": -3.05, "lower_mark_eV": -8.5, "upper_mark_eV": -0.3}, "La 4f": {"electrons_per_atom": 0.2, "centre_eV": -2.37, "lower_mark_eV": -6.5, "upper_mark_eV": -0.1}, "As 4s": {"electrons_per_atom": 1.4, "centre_eV": -10.75, "lower_mark_eV": -10.8, "upper_mark_eV": -10.7}, "As 4p": {"electrons_per_atom": 3.7, "centre_eV": -2.86, "lower_mark_eV": -3.2, "upper_mark_eV": -2.5}, "Cl 3p": {"electrons_per_atom": 5.3, "centre_eV": -5.99, "lower_mark_eV": -7.2, "upper_mark_eV": -5.0}}, "states_at_the_fermi_level_per_eV_per_atom": 0.47, "mean_states_per_eV_per_atom_in_ranges_from_the_fermi_level": {"−1.5 to 0 eV": 0.22, "−0.3 to 0 eV": 0.4, "0 to 0.3 eV": 0.39, "0 to 1.5 eV": 0.89}, "shares_at_the_fermi_level_percent": {"La 5d": 75, "La 4f": 14, "Cl 3p": 3, "As 4p": 3, "the rest": 5}, "states_at_the_fermi_level_per_eV_per_atom_of_its_element": {"La 5d": 0.8, "La 4f": 0.15, "As 4s": 0.001, "As 4p": 0.059, "Cl 3p": 0.046}}, "ground_state": {"method": "r²SCAN+rVV10", "program": "our DFT code", "energy_above_hull_meV_per_atom": 4, "magnetic_order": "none"}, "notes_on_the_results": {"notes": ["Within 1.5 eV of the Fermi level the density of states, per eV and atom and averaged over about 0.1 eV, is highest (3.86) at the upper end of that range. Unaveraged, it is under 0.002, as in a gap or a very light band, from about −2.36 to −1.36 eV."]}, "run_times": {"this_property": ["Our DFT code, r²SCAN+rVV10 single point with density of states (9 atoms, 300 k-points, 1,296-point k-mesh for the density of states): 24 s on 16 vCPUs (Intel Xeon)."]}}